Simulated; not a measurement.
{"formula": "Tl2InSn2Cl7", "space_group": "Imm2", "property": "relaxed structure and formation energy", "method": {"name": "r²SCAN+rVV10", "program": "our DFT code"}, "notes": ["A learned potential took the relaxation's first steps, and DFT finished it. No distortion of lower symmetry was looked for, except any that an order of spins or orbitals brings, so the crystal may be unstable against one.", "The values with spin–orbit coupling rest on a further run, with no atom moved. All the others leave it out. In our tests on six compounds, our DFT code and VASP differed by 0.01 eV per atom on average in the coupling's effect on the formation energy.", "The hull is built from a list of measured and predicted phases of these elements, in the same method. Most of those were relaxed by a learned potential and then loosely by DFT, which in a few left the potential's cell as it was.", "Without spin–orbit coupling, which lowers free atoms of Tl, Pb, Bi and Po, the cohesive energy is too high.", "A label such as Cl1 counts that element's sites, in the structure's order.", "The formation energy is relative to hcp Tl, fcc In, grey Sn and Cl₂ molecules.", "Our list of phases has no other structure of this formula, so none was compared.", "Without spin–orbit coupling, the gap in r²SCAN+rVV10 of a halide of Tl or Pb is typically about 10% too narrow.", "With spin–orbit coupling a gap in r²SCAN+rVV10 is usually too narrow, so it needn't be nearer the real one than the gap without."], "values": {"formation_energy_eV_per_atom": -1.104, "energy_above_hull_meV_per_atom": 118, "cohesive_energy_eV_per_atom": 3.06, "band_gap_eV": 2.46, "gap_is_direct": true, "least_direct_gap_eV": 2.46, "density_g_per_cm3": 4.18, "volume_Å3_per_atom": 33.45, "magnetic_order": "none", "formation_energy_with_spin_orbit_eV_per_atom": -1.069, "band_gap_with_spin_orbit_eV": 2.3, "least_direct_gap_with_spin_orbit_eV": 2.3, "dimensions_of_bonding": 3, "is_polar": true, "nearest_neighbours_Å": {"Sn–Cl": 2.49, "Tl–Cl": 2.98, "In–Cl": 3.19}, "neighbours": {"Tl": "5 Cl at 2.98 to 3.27 Å and 1 Sn at 3.44 Å", "In": "8 Cl (2 at 3.19, 2 at 3.21 and 4 at 3.67 Å)", "Sn": "5 Cl at 2.49 to 2.98 Å and 1 Tl at 3.44 Å [SnCl₅ square pyramid]", "Cl1": "2 Sn at 2.70 Å (149° apart) and 2 In at 3.21 Å", "Cl2": "2 Sn at 2.77 Å (166° apart) and 1 In at 3.19 Å", "Cl3": "4 Tl (1 at 2.98, 2 at 3.08 and 1 at 3.27 Å) and 1 Sn at 2.98 Å", "Cl4": "1 Sn at 2.49 Å, 1 Tl at 3.21 Å (Sn–Cl–Tl 99°) and 2 In at 3.67 Å"}, "lowest_mixture_of_other_formulas": [{"formula": "Tl3InCl6", "space_group": "P4_2/m", "share_of_atoms": 0.417, "formation_energy_eV_per_atom": -1.358, "structure_is_by_analogy": true}, {"formula": "TlSn2Cl5", "space_group": "I4/mcm", "share_of_atoms": 0.333, "formation_energy_eV_per_atom": -1.239, "structure_is_by_analogy": true}, {"formula": "InCl3", "space_group": "C2/m", "share_of_atoms": 0.167, "formation_energy_eV_per_atom": -1.461, "structure_is_by_analogy": true}, {"formula": "Sn", "share_of_atoms": 0.083}], "energy_above_that_mixture_meV_per_atom": 118}, "structure": {"cell": {"a": 5.504, "b": 23.679, "c": 6.16}, "sites": [["Tl", "4d", 0, 0.2901, 0], ["In", "2a", 0, 0, 0.4812], ["Sn", "4d", 0, 0.3901, 0.5941], ["Cl", "2b", 0, 0.5, 0.7119], ["Cl", "4d", 0, 0.0999, 0.1345], ["Cl", "4d", 0, 0.2679, 0.476], ["Cl", "4d", 0, 0.4153, 0.2012]], "relaxed_in": "r²SCAN+rVV10", "before_relaxation": {"source": "a calculated one from the Alexandria database", "space_group": "Imm2", "cell": {"a": 5.581, "b": 24.662, "c": 6.383}, "sites": [["Tl", "4d", 0, 0.2884, 0], ["In", "2a", 0, 0, 0.4304], ["Sn", "4d", 0, 0.3911, 0.5682], ["Cl", "2b", 0, 0.5, 0.6769], ["Cl", "4d", 0, 0.101, 0.1263], ["Cl", "4d", 0, 0.2718, 0.4764], ["Cl", "4d", 0, 0.411, 0.1809]]}}, "notes_on_the_results": {"notes": ["Through its 5 Cl, Tl shares edges with 4 Tl and 1 Sn, and corners with 4 Tl (Tl–Cl–Tl 127 to 161°), 2 In and 3 Sn. Through its 8 Cl, In shares faces with 2 In, edges with 4 Sn, and corners with 4 Tl and 4 Sn. Through its 5 Cl, Sn shares edges with 1 Tl and 2 In, and corners with 3 Tl, 2 In and 3 Sn (Sn–Cl–Sn 149 to 166°).", "No moments survive from a start with parallel spins.", "The band gap is direct, at the zone-boundary point k = (0.5, 0.5, 0.5). Here k is in the reciprocal axes of the conventional cell."], "on_the_method": {"known_error": "On compounds with a large volume per atom in our tests, it missed measured formation enthalpies by 0.06 eV per atom and volumes by 1.7% on average. Its competing phases and elements may have used any of our builds. Put on one zero, their energies agreed within 0.13 meV per atom in nine of ten, but about one magnetic run in fifty ended in another state."}}, "run_times": {"relaxation_and_ground_state": ["The learned potential PET-MAD, first guess at the structure, which DFT may not use (12 atoms): 11 s on 4 vCPUs (AMD EPYC).", "Our DFT code, r²SCAN+rVV10 single point, 2 runs (12 atoms): 15 s (24 k-points) and 30 s (25 k-points, spin-polarised) on 4 vCPUs (Intel Xeon).", "Our DFT code, r²SCAN+rVV10 relaxation (12 atoms, 25 k-points, 9 steps): 47 s on 4 vCPUs (Intel Xeon).", "Our DFT code, r²SCAN+rVV10 relaxation (12 atoms, 100 k-points, 2 steps): 16 s on 16 vCPUs (Intel Xeon).", "Our DFT code, r²SCAN+rVV10 single point with band energies (12 atoms, 25 k-points, bands at 49 k-points): 24 s on 16 vCPUs (Intel Xeon).", "Our DFT code, r²SCAN+rVV10 single point with band energies, 2 runs (12 atoms, 25 k-points): 24 s (bands at 15 k-points) and 31 s (bands at 20 k-points) on 4 vCPUs (Intel Xeon).", "Our DFT code, r²SCAN+rVV10+SOC single point with band energies, 2 runs (12 atoms, 24 k-points): 29 s (bands at 10 k-points) and 80 s (with a search for the band edges over many further k-points) on 16 vCPUs (Intel Xeon).", "Together these used 50 vCPU-minutes."]}}